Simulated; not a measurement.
{"formula": "AgSc5Te8", "space_group": "F-43m", "property": "phonon spectrum", "method": {"name": "harmonic phonons by finite displacements in r²SCAN+rVV10", "program": "The DFT code for the forces and phonopy 4.13 for the interpolation, with our own scripts for the force constants and sums", "known_error": "In our tests of r²SCAN on insulators without moments, the highest optical frequency at Γ, without any longitudinal shift, was typically 1.3% from the measured one (91 crystals) and the entropy at 298 K 1.2% (62), with nine in ten within about 6 and 4%, but one soft polar mode was 30% too low."}, "notes": ["The force constants are from frozen waves at 3 distinct wavevectors, on a superlattice that is at least 17 Å across.", "The LO–TO splitting is from Born charges and ε∞ found by perturbation theory with r²SCAN.", "The optical frequencies at Γ are without the shift of the longitudinal modes.", "The sums over the modes are given whether or not the crystal survives to each temperature, and leave out anharmonicity and thermal expansion.", "An instability between the calculated wavevectors could be missed, as could a weak one to a uniform strain.", "The Debye temperature is that of a Debye spectrum with the same mean frequency, and can lie far from the usual one, which rests on the sound waves.", "The dispersion's lines are in the reciprocal axes of the conventional cell, and run from Γ up to the wave that doubles the primitive cell. A point with * is interpolated, which is least sure for the lowest branches, and can make a real mode imaginary. At ζ = 0 the longitudinal modes have their shift for that direction.", "The values leave out spin–orbit coupling.", "The remaining notes are on the crystal's structure and ground state.", "r²SCAN+rVV10 puts Cu's and Ag's filled d levels too high, so such a compound's gap is typically 0.6 to 1.1 eV too narrow, and can close.", "With spin–orbit coupling a gap in r²SCAN+rVV10 is usually too narrow, so it needn't be nearer the real one than the gap without."], "values": {"has_imaginary_modes": false, "highest_frequency_cm-1": 257, "optical_frequencies_at_gamma_cm-1": [49, 49, 49, 52, 52, 52, 72, 72, 74, 74, 74, 84, 84, 84, 88, 88, 109, 109, 109, 135, 142, 142, 142, 158, 176, 176, 176, 177, 177, 181, 181, 181, 228, 228, 228, 252, 252, 252, 255], "highest_longitudinal_frequency_at_gamma_cm-1": 257, "frequencies_at_zone_boundary_cm-1": {"L": [26, 26, 42, 42, 44, 57, 57, 60, 66, 66, 72, 81, 82, 82, 88, 88, 88, 90, 92, 92, 108, 108, 130, 139, 139, 142, 156, 175, 177, 177, 181, 181, 192, 192, 213, 222, 222, 233, 238, 238, 254, 256], "X": [34, 34, 41, 41, 59, 61, 61, 61, 64, 65, 77, 77, 77, 83, 87, 88, 89, 89, 94, 98, 106, 106, 126, 135, 138, 138, 158, 177, 177, 179, 179, 197, 197, 203, 204, 223, 223, 229, 231, 237, 237, 255]}, "dispersion_cm-1": {"(ζ, 0, 0)": {"ζ = 0": [0, 0, 0, 49, 49, 49, 52, 52, 52, 72, 72, 74, 74, 74, 84, 84, 84, 88, 88, 109, 109, 110, 135, 142, 142, 142, 159, 176, 176, 176, 177, 177, 181, 181, 202, 228, 228, 252, 252, 252, 255, 257], "ζ = 1/2*": [25, 25, 45, 45, 45, 53, 55, 56, 56, 67, 69, 76, 76, 84, 86, 87, 87, 88, 92, 104, 108, 108, 132, 139, 140, 140, 157, 176, 177, 179, 179, 184, 187, 187, 206, 226, 226, 242, 245, 245, 245, 256], "ζ = 1": [34, 34, 41, 41, 59, 61, 61, 61, 64, 65, 77, 77, 77, 83, 87, 88, 89, 89, 94, 98, 106, 106, 126, 135, 138, 138, 158, 177, 177, 179, 179, 197, 197, 203, 204, 223, 223, 229, 231, 237, 237, 255]}, "(ζ, ζ, 0)": {"ζ = 0": [0, 0, 0, 49, 49, 49, 52, 52, 52, 72, 72, 74, 74, 74, 84, 84, 84, 88, 88, 109, 109, 110, 135, 142, 142, 142, 159, 176, 176, 176, 177, 177, 181, 181, 202, 228, 228, 252, 252, 252, 255, 257], "ζ = 1/2*": [25, 35, 42, 45, 49, 54, 56, 59, 64, 65, 69, 78, 82, 83, 87, 88, 88, 90, 92, 98, 105, 108, 131, 138, 139, 141, 156, 176, 177, 179, 180, 186, 190, 192, 210, 223, 226, 235, 238, 241, 249, 254], "ζ = 1": [34, 34, 41, 41, 59, 61, 61, 61, 64, 65, 77, 77, 77, 83, 87, 88, 89, 89, 94, 98, 106, 106, 126, 135, 138, 138, 158, 177, 177, 179, 179, 197, 197, 203, 204, 223, 223, 229, 231, 237, 237, 255]}, "(ζ, ζ, ζ)": {"ζ = 0": [0, 0, 0, 49, 49, 49, 52, 52, 52, 72, 72, 74, 74, 74, 84, 84, 84, 88, 88, 109, 109, 110, 135, 142, 142, 142, 159, 176, 176, 176, 177, 177, 181, 181, 202, 228, 228, 252, 252, 252, 255, 257], "ζ = 1/4*": [17, 17, 45, 46, 46, 47, 54, 54, 58, 66, 66, 76, 80, 80, 86, 86, 86, 89, 89, 103, 109, 109, 134, 140, 140, 140, 157, 176, 177, 177, 180, 180, 184, 184, 207, 226, 226, 244, 245, 245, 254, 257], "ζ = 1/2": [26, 26, 42, 42, 44, 57, 57, 60, 66, 66, 72, 81, 82, 82, 88, 88, 88, 90, 92, 92, 108, 108, 130, 139, 139, 142, 156, 175, 177, 177, 181, 181, 192, 192, 213, 222, 222, 233, 238, 238, 254, 256]}}, "density_of_states": {"bin_width_cm-1": 20, "percent_of_modes": [1, 4, 14, 10, 18, 5, 8, 4, 8, 8, 2, 10, 7]}, "mean_frequency_cm-1": 129, "mean_frequency_by_element_cm-1": {"Ag": 88, "Sc": 186, "Te": 98}, "debye_temperature_of_the_mean_frequency_K": 247, "widest_gap_cm-1": 16, "branch_groups": [{"branches": 22, "range_cm-1": [0, 110], "kinetic_energy_percent": {"Te": 80, "Sc": 10}}, {"branches": 4, "range_cm-1": [126, 142], "kinetic_energy_percent": {"Te": 73, "Ag": 19}}, {"branches": 1, "range_cm-1": [156, 159], "kinetic_energy_percent": {"Te": 76, "Ag": 19}}, {"branches": 8, "range_cm-1": [175, 213], "kinetic_energy_percent": {"Sc": 81, "Te": 19}}, {"branches": 7, "range_cm-1": [221, 257], "kinetic_energy_percent": {"Sc": 84, "Te": 16}}], "zero_point_energy_meV_per_atom": 24.0, "vibrational_free_energy_meV_per_atom": {"50 K": 23, "100 K": 16, "200 K": -10, "298 K": -48, "600 K": -207, "1000 K": -478}, "vibrational_entropy_J_per_K_mol_atoms": {"50 K": 7.2, "100 K": 17.5, "200 K": 32.0, "298 K": 41.4, "600 K": 58.5, "1000 K": 71.1}, "isochoric_heat_capacity_J_per_K_mol_atoms": {"50 K": 11.0, "100 K": 18.4, "200 K": 22.9, "298 K": 24.0, "600 K": 24.7, "1000 K": 24.9}, "isochoric_specific_heat_at_298_K_J_per_g_K": 0.248, "mean_on_site_force_constant_N_per_m": {"Ag": 60, "Sc": 102, "Te": 92}, "rms_displacement_along_one_axis_at_298_K_Å": {"Ag": 0.14, "Sc": 0.123, "Te": 0.12}, "rms_displacement_along_one_axis_at_0_K_Å": {"Ag": 0.048, "Sc": 0.051, "Te": 0.042}}, "structure": {"cell": {"a": 12.068}, "sites": [["Ag", "4a", 0, 0, 0], ["Sc", "4c", 0.25, 0.25, 0.25], ["Sc", "16e", 0.6305, 0.6305, 0.6305], ["Te", "16e", 0.3831, 0.3831, 0.3831], ["Te", "16e", 0.8686, 0.8686, 0.8686]], "relaxed_in": "r²SCAN+rVV10", "starting_structure": "a calculated one from the Alexandria database"}, "ground_state": {"method": "r²SCAN+rVV10", "program": "dft", "energy_above_hull_meV_per_atom": 65, "magnetic_order": "none"}, "notes_on_the_results": {"notes": ["The zone's boundary is listed only where a wave doubles the cell. The softest mode there has 75% of its kinetic energy on Te and 15% on Sc, and moves the atoms mostly across the wavevector."]}, "run_times": {"this_property": ["r²SCAN+rVV10 single point (14 atoms, 128 k-points): 27 s on 4 vCPUs (AMD EPYC).", "r²SCAN+rVV10 single point, 24 runs: from 27 s (14 atoms, 128 k-points) to 1.7 min (28 atoms, 64 k-points) on 16 vCPUs (AMD EPYC), summing to 26 min.", "r²SCAN DFPT permittivity and Born charges with their ground state (14 atoms, 4×4×4 k-mesh, further k-points of its own for the field's response): 26 s on 16 vCPUs (AMD EPYC).", "phonopy, phonon spectrum and thermal properties from given force constants (14 atoms): 3 s on 4 vCPUs (AMD EPYC).", "phonopy, phonon density of states from given force constants (14 atoms): 3 s on 4 vCPUs (AMD EPYC).", "phonopy, phonon dispersion from given force constants (14 atoms): 2 s on 4 vCPUs (AMD EPYC).", "Together these used 7.1 vCPU-hours."]}}